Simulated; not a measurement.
{"formula": "Mn3Ni12Zn", "space_group": "P4/mmm", "property": "relaxed structure and formation energy", "method": {"name": "r²SCAN", "program": "dft", "known_error": "On magnetic metals in our tests, it missed measured formation enthalpies by 0.08 eV per atom and volumes by 2% on average. Its competing phases and elements may have used any of our builds. Put on one zero, their energies agreed within 0.13 meV per atom in nine of ten, but about one magnetic run in fifty ended in another state."}, "notes": ["A learned potential took the relaxation's first steps, and DFT finished it. No distortion of lower symmetry was looked for, except any that an order of spins or orbitals brings, so the crystal may be unstable against one.", "The hull is built from a list of measured and predicted phases of these elements, in the same method. Most of those were relaxed by a learned potential and then loosely by DFT, which in a few left the potential's cell as it was.", "In our tests the cohesive energies of 22 transition metals missed by 0.4 eV per atom on average, and a compound carries its elements' errors in proportion.", "The states at the Fermi level are averaged over about 0.1 eV.", "A label such as Mn1 counts that element's sites, in the structure's order.", "The formation energy is relative to antiferromagnetic δ-Mn (lower in r²SCAN than its usual form), ferromagnetic fcc Ni and hcp Zn.", "Our list of phases has no other structure of this formula, so none was compared.", "r²SCAN can give a metal moments that are too large, or that the real one lacks, and can choose the wrong order."], "values": {"formation_energy_eV_per_atom": -0.178, "energy_above_hull_meV_per_atom": 6, "cohesive_energy_eV_per_atom": 4.37, "band_gap_eV": 0.0, "states_at_fermi_level_per_eV_per_atom": 0.48, "unenhanced_sommerfeld_coefficient_mJ_per_K2_per_mol_of_atoms": 1.13, "density_g_per_cm3": 8.73, "volume_Å3_per_atom": 11.11, "magnetic_order": "ferromagnetic", "kind_of_order_is_decided_in_this_method": true, "net_moment_μB_per_formula_unit": 17.75, "dimensions_of_bonding": 3, "is_polar": false, "nearest_neighbours_Å": {"Ni–Ni": 2.49, "Ni–Zn": 2.49, "Mn–Ni": 2.5}, "neighbours": {"Mn1 and Mn2": "12 Ni at 2.50 to 2.51 Å [cuboctahedron]", "Ni1, Ni3 and Ni4": "4 Mn at 2.51 Å and 8 Ni at 2.50 to 2.51 Å [cuboctahedron]", "Ni2": "8 Ni at 2.49 Å and 4 Zn at 2.51 Å [cuboctahedron]", "Ni5": "8 Ni (2 at 2.49, 2 at 2.50 and 4 at 2.51 Å), 2 Zn at 2.49 Å and 2 Mn at 2.50 Å [cuboctahedron]", "Zn": "12 Ni (8 at 2.49 and 4 at 2.51 Å) [cuboctahedron]"}, "shortest_distances_of_other_pairs_Å": {"Mn–Zn": 3.52, "Mn–Mn": 3.55, "Zn–Zn": 3.55}, "lowest_mixture_of_other_formulas": [{"formula": "MnNi3", "space_group": "Pm-3m", "share_of_atoms": 0.75, "formation_energy_eV_per_atom": -0.203, "structure_is_from": "the Materials Project"}, {"formula": "NiZn", "space_group": "P4/mmm", "share_of_atoms": 0.125, "formation_energy_eV_per_atom": -0.254, "structure_is_from": "the Materials Project"}, {"formula": "Ni", "share_of_atoms": 0.125}], "energy_above_that_mixture_meV_per_atom": 6}, "structure": {"cell": {"a": 3.545, "c": 14.143}, "sites": [["Mn", "1a", 0, 0, 0], ["Mn", "2g", 0, 0, 0.2512], ["Ni", "1c", 0.5, 0.5, 0], ["Ni", "1d", 0.5, 0.5, 0.5], ["Ni", "2h", 0.5, 0.5, 0.2511], ["Ni", "4i", 0, 0.5, 0.1254], ["Ni", "4i", 0, 0.5, 0.3761], ["Zn", "1b", 0, 0, 0.5]], "relaxed_in": "r²SCAN", "before_relaxation": {"source": "a calculated one from the Alexandria database", "space_group": "P4/mmm", "cell": {"a": 3.563, "c": 14.292}, "sites": [["Mn", "1a", 0, 0, 0], ["Mn", "2g", 0, 0, 0.2504], ["Ni", "1c", 0.5, 0.5, 0], ["Ni", "1d", 0.5, 0.5, 0.5], ["Ni", "2h", 0.5, 0.5, 0.2498], ["Ni", "4i", 0, 0.5, 0.1249], ["Ni", "4i", 0, 0.5, 0.374], ["Zn", "1b", 0, 0, 0.5]]}}, "notes_on_the_results": {"notes": ["The relaxed crystal is itself among the listed phases, one from Alexandria."]}, "run_times": {"relaxation_and_ground_state": ["The learned potential PET-OMat, first guess at the structure, which DFT may not use (16 atoms): 7 s on 4 vCPUs (AMD EPYC).", "r²SCAN single point, 4 runs (16 atoms, spin-polarised): from 17 s (50 k-points) to 68 s (256 k-points, light settings) on 4 vCPUs, summing to 2.6 min.", "r²SCAN single point, 10 runs (spin-polarised): from 18 s (32 atoms, 128 k-points, light settings) to 1.7 min (32 atoms, 576 k-points) on 16 vCPUs, summing to 7.6 min.", "r²SCAN relaxation (16 atoms, 256 k-points, spin-polarised, 5 steps): 22 s on 16 vCPUs (AMD EPYC).", "r²SCAN single point, 4 runs (32 atoms, 128 k-points, spin-polarised, light settings): 31 to 78 s each on 16 vCPUs, summing to 3.8 min.", "r²SCAN single point with band energies (16 atoms, 1,176 k-points, bands at 141 k-points, spin-polarised): 2.4 min on 16 vCPUs (Intel Xeon).", "Together these used 4.0 vCPU-hours."]}}